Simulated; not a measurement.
{"formula": "YPt2Ge2", "space_group": "P4/nmm", "property": "orbital make-up of the electronic states", "method": {"name": "r²SCAN, with Löwdin's projections of the states", "program": "our DFT code", "known_error": "In our tests on 61 crystals, our DFT code and VASP agreed within 0.05 eV on a centre and 1 point on a share nine times in ten, but another choice of orbitals often changes a share by 10 to 60% of itself, and typically moves a centre by 0.1 eV, or by 0.3 for an early metal's d and 0.7 for a metal's p."}, "notes": ["Our DFT code projects the states on free atoms' orbitals, made orthogonal by Löwdin's method, and our own script averages over energy, so counts and shares are approximate.", "A shell's centre is the mean energy of the middle 80% of its filled states, over all its element's atoms, and its marks are the means around their 10% and 90% points. Its count includes its share of the bonds, so a formally empty shell has one too.", "Energies are from the Fermi level, and states are counted down to −12 eV, or −17 for Y 4d, Ge 4s and Ge 4p. A shell may have gaps between its marks, so its centre is a mean and needn't be a level. Weight in a distant band can pull a mark far out, and the centre too.", "Densities of states are of both spins, and are converged to about 5%, except beside narrow peaks and in dips. Those at the Fermi level are averaged over about 0.1 eV, so beside a steep edge they take in its tail.", "The rest of the states lies in shells that aren't named, such as most elements' outer s, or in no orbital, as between the atoms. Most metals' empty p shells aren't projected on, so their neighbours' counts and shares take in part of that weight.", "The d shell of Y is wide enough to take in part of the neighbours' states, so its weight in the filled states and at the Fermi level can be too high.", "These states are calculated without spin–orbit coupling, which would split Pt 5d."], "values": {"filled_shells": {"Y 4d": {"electrons_per_atom": 2.0, "centre_eV": -2.77, "lower_mark_eV": -8.3, "upper_mark_eV": -0.3}, "Pt 5d": {"electrons_per_atom": 9.0, "centre_eV": -4.17, "lower_mark_eV": -6.2, "upper_mark_eV": -2.0}, "Ge 4s": {"electrons_per_atom": 1.4, "centre_eV": -9.63, "lower_mark_eV": -11.6, "upper_mark_eV": -3.1}, "Ge 4p": {"electrons_per_atom": 2.9, "centre_eV": -4.23, "lower_mark_eV": -7.2, "upper_mark_eV": -0.8}}, "states_at_the_fermi_level_per_eV_per_atom": 0.5, "mean_states_per_eV_per_atom_in_ranges_from_the_fermi_level": {"−1.5 to 0 eV": 0.46, "−0.3 to 0 eV": 0.47, "0 to 0.3 eV": 0.45, "0 to 1.5 eV": 0.35}, "shares_at_the_fermi_level_percent": {"Pt 5d": 30, "Y 4d": 29, "Ge 4p": 27, "Ge 4s": 7, "the rest": 7}, "states_at_the_fermi_level_per_eV_per_atom_of_its_element": {"Y 4d": 0.72, "Pt 5d": 0.37, "Ge 4s": 0.087, "Ge 4p": 0.34}}, "structure": {"origin_choice": 2, "cell": {"a": 4.289, "c": 10.019}, "sites": [["Y", "2c", 0.25, 0.25, 0.2496], ["Pt", "2a", 0.75, 0.25, 0], ["Pt", "2c", 0.25, 0.25, 0.6258], ["Ge", "2b", 0.75, 0.25, 0.5], ["Ge", "2c", 0.25, 0.25, 0.8674]], "relaxed_in": "r²SCAN", "starting_structure": "a calculated one from the Open Quantum Materials Database"}, "ground_state": {"method": "r²SCAN", "program": "our DFT code", "energy_above_hull_meV_per_atom": 16, "magnetic_order": "none"}, "notes_on_the_results": {"notes": ["Within 1.5 eV of the Fermi level the density of states, per eV and atom and averaged over about 0.1 eV, is highest (0.56) at −0.40 eV. Within 1.5 eV of the Fermi level it is lowest (0.28) at +1.10 eV.", "The remaining notes are on the crystal's structure and ground state.", "The crystal lies 16 meV per atom above another structure of this formula, one built by analogy with a form of LaPt₂Ge₂, in space group P2_1/c."]}, "run_times": {"this_property": ["Our DFT code, r²SCAN single point with density of states (10 atoms, 256 k-points, 1,575-point k-mesh for the density of states): 10 s on 16 vCPUs (AMD EPYC)."]}}